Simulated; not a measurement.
{"formula": "Hf4CuGaC2", "space_group": "P-6m2", "property": "Bader charges", "method": {"name": "r²SCAN, with Bader's analysis of the density", "program": "our DFT code", "known_error": "In our tests on over 100 crystals, our DFT code's and VASP's mean charges of an element differed by 0.01 e in the median, and by about 0.3 e at most, in perchlorates, where our DFT code's match a calculation with all the electrons."}, "notes": ["A Bader charge is not an oxidation state: in a salt it's usually smaller, and in an alloy it also counts how the atoms share the space.", "Our own script averages the atoms' charges, and gives any maximum of the density on a bond between two like atoms of a non-metal or metalloid to those atoms.", "Electrons between the atoms, as in an electride, count as an atom's unless the density has a maximum there.", "The values leave out spin–orbit coupling."], "values": {"mean_charges_e": {"Hf": 1.69, "Cu": -1.23, "Ga": -1.1, "C": -2.21}, "mean_basin_volumes_Å3": {"Hf": 13.5, "Cu": 20.8, "Ga": 23.6, "C": 13.8}}, "structure": {"cell": {"a": 3.267, "c": 13.639}, "sites": [["Hf", "2g", 0, 0, 0.3362], ["Hf", "2h", "1/3", "2/3", 0.1491], ["Cu", "1a", 0, 0, 0], ["Ga", "1d", "1/3", "2/3", 0.5], ["C", "2i", "2/3", "1/3", 0.2458]], "relaxed_in": "r²SCAN", "starting_structure": "a calculated one from the Open Quantum Materials Database"}, "ground_state": {"method": "r²SCAN", "program": "our DFT code", "energy_above_hull_meV_per_atom": 114, "magnetic_order": "none"}, "run_times": {"this_property": ["Our DFT code, r²SCAN single point with Bader charges (8 atoms, 900 k-points): 58 s on 4 vCPUs (Intel Xeon)."]}}